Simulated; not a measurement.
{"formula": "ScZr2Ni", "space_group": "P4mm", "property": "relaxed structure and formation energy", "method": {"name": "r²SCAN", "program": "dft", "known_error": "On magnetic metals in our tests, it missed measured formation enthalpies by 0.08 eV per atom and volumes by 2% on average. Its competing phases and elements may have used any of our builds. Put on one zero, their energies agreed within 0.13 meV per atom in nine of ten, but about one magnetic run in fifty ended in another state."}, "notes": ["A learned potential took the relaxation's first steps, and DFT finished it. No distortion of lower symmetry was looked for, except any that an order of spins or orbitals brings, so the crystal may be unstable against one.", "The hull is built from a list of measured and predicted phases of these elements, in the same method. Most of those were relaxed by a learned potential and then loosely by DFT, which in a few left the potential's cell as it was.", "In our tests the cohesive energies of 22 transition metals missed by 0.4 eV per atom on average, and a compound carries its elements' errors in proportion.", "The states at the Fermi level are averaged over about 0.1 eV.", "A label such as Zr1 counts that element's sites, in the structure's order.", "The formation energy is relative to hcp Sc (ferromagnetic in r²SCAN, unlike the real metal; the moments lower that metal by about 40 meV per Sc atom), ω-Zr (lower in r²SCAN than its usual form) and ferromagnetic fcc Ni."], "caution": "Some of these results are doubtful; see the notes after them.", "structure": {"cell": {"a": 3.215, "c": 7.659}, "sites": [["Sc", "1a", 0, 0, 0], ["Zr", "1a", 0, 0, 0.4086], ["Zr", "1b", 0.5, 0.5, 0.6908], ["Ni", "1b", 0.5, 0.5, 0.2058]], "relaxed_in": "r²SCAN", "before_relaxation": {"source": "a calculated one from the Alexandria database", "space_group": "P4mm", "cell": {"a": 3.229, "c": 7.634}, "sites": [["Sc", "1a", 0, 0, 0], ["Zr", "1a", 0, 0, 0.4155], ["Zr", "1b", 0.5, 0.5, 0.698], ["Ni", "1b", 0.5, 0.5, 0.21]]}}, "values": {"formation_energy_eV_per_atom": -0.175, "energy_above_hull_meV_per_atom": 93, "cohesive_energy_eV_per_atom": 5.19, "band_gap_eV": 0.0, "states_at_fermi_level_per_eV_per_atom": 1.07, "unenhanced_sommerfeld_coefficient_mJ_per_K2_per_mol_of_atoms": 2.53, "density_g_per_cm3": 6.0, "volume_Å3_per_atom": 19.8, "magnetic_order": "antiferromagnetic", "kind_of_order_is_decided_in_this_method": false, "net_moment_μB_per_formula_unit": 0.0, "dimensions_of_bonding": 3, "is_polar": true, "nearest_neighbours_Å": {"Zr–Ni": 2.75, "Sc–Ni": 2.77, "Zr–Zr": 3.14}, "neighbours": {"Sc": "4 Ni at 2.77 Å, 5 Zr (1 at 3.13 and 4 at 3.28 Å) and 4 Sc at 3.22 Å", "Zr1": "4 Ni at 2.75 Å, 1 Sc at 3.13 Å and 8 Zr (4 at 3.14 and 4 at 3.22 Å)", "Zr2": "8 Zr (4 at 3.14 and 4 at 3.22 Å) and 4 Sc at 3.28 Å", "Ni": "4 Zr at 2.75 Å, 4 Sc at 2.77 Å and 4 Ni at 3.22 Å"}, "lowest_mixture_of_other_formulas": [{"formula": "ScZrNi", "space_group": "Pnma", "share_of_atoms": 0.656, "formation_energy_eV_per_atom": -0.357, "structure_is_by_analogy": true}, {"formula": "ScZr8", "space_group": "P6/mmm", "share_of_atoms": 0.281, "formation_energy_eV_per_atom": -0.02, "structure_is_by_analogy": true}, {"formula": "ZrNi", "space_group": "Cmcm", "share_of_atoms": 0.062, "formation_energy_eV_per_atom": -0.456, "structure_is_from": "the Materials Project"}], "energy_above_that_mixture_meV_per_atom": 93}, "notes_on_the_results": {"notes": ["Another structure of this formula, one from Alexandria in space group Cmcm, lies 41 meV per atom below the crystal. That structure has a formation energy of −0.216 eV per atom and 19.9 Å³ per atom, and is listed with 8 atoms in its primitive cell. On its own mesh of k-points, that structure's gap is zero in r²SCAN.", "The magnetic order is undecided, since the lowest states are too close to rank with confidence. DFT often gives a metal weak moments that the real one lacks, so this one's may not be real."]}, "run_times": {"relaxation_and_ground_state": ["The learned potential PET-OMat, first guess at the structure, which DFT may not use (4 atoms): 13 s on 4 vCPUs (AMD EPYC).", "r²SCAN single point, 11 runs: from 4 s (4 atoms, 384 k-points, light settings) to 19 s (8 atoms, 256 k-points, spin-polarised, light settings) on 4 vCPUs (AMD EPYC), summing to 2.0 min.", "r²SCAN single point, 3 runs (spin-polarised): from 20 s (8 atoms, 1,728 k-points) to 32 s (16 atoms, 180 k-points, light settings) on 16 vCPUs (AMD EPYC), summing to 73 s.", "r²SCAN relaxation (4 atoms, 486 k-points, spin-polarised, 5 steps): 18 s on 4 vCPUs (AMD EPYC).", "r²SCAN relaxation, 3 runs (spin-polarised): from 18 s (4 atoms, 2,700 k-points, 4 steps) to 70 s (4 atoms, 3,456 k-points, 4 steps) on 16 vCPUs, summing to 2.0 min.", "r²SCAN single point with band energies (8 atoms, 1,728 k-points, bands at 145 k-points, spin-polarised): 20 s on 16 vCPUs (AMD EPYC).", "Together these used 67 vCPU-minutes."]}}